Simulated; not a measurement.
{"formula": "BaNiHfS3", "space_group": "P2_1/m", "property": "electric field gradients and quadrupole couplings", "method": {"name": "r²SCAN", "program": "our DFT code", "known_error": "In our tests on 74 crystals, none a known magnet or with a U, 83 quadrupole couplings lay typically 10% from the measured ones, but small ones can be far off, and in four salts with nearly degenerate d orbitals Fe's Mössbauer splittings were mostly 1.6 to 3 times too large."}, "notes": ["The gradients are for atoms at rest. Vzz is the tensor's principal value of largest size. A coupling is the size of eQVzz/h, for the isotope's tabulated quadrupole moment Q (Stone, IAEA, INDC(NDS)-0833, 2021). A site's number counts its element's sites in the structure's order.", "Spin–orbit coupling is left out, which can move the gradients at and beside Hf. In our tests it moved some heavy elements' by next to nothing, and Bi's in Bi₂Se₃ by over half.", "The gradient at Ni is less sure than the known error says. In our repeats of gradients over 0.3 × 10²¹ V/m² that passed our other checks, our DFT code's and VASP's sizes differed by over a quarter at 17 of 48 sites of Ni and 12 of 44 of Ir, against 4% of all others.", "The gradients are those of the magnetic state, whose order, uneven filling of the orbitals or slight distortion can give a site a gradient or an asymmetry that the structure's symmetry forbids. Where it makes a site's atoms differ, the largest is given. An NQR line leaves out the hyperfine field of that order, which would split it."], "caution": "Some of these results are doubtful; see the notes after them.", "values": {"sites": {"Ba": {"Vzz_1e21_V_per_m2": -8.88, "asymmetry": 0.04, "isotope": "137Ba", "quadrupole_coupling_size_MHz": 50.6, "highest_NQR_line_MHz": 25.3}, "Ni": {"Vzz_1e21_V_per_m2": 1.65, "asymmetry": 0.62, "isotope": "61Ni", "quadrupole_coupling_size_MHz": 6.47, "highest_NQR_line_MHz": 3.44}, "Hf": {"Vzz_1e21_V_per_m2": -10.6, "asymmetry": 0.84, "isotope": "177Hf", "quadrupole_coupling_size_MHz": 865, "highest_NQR_line_MHz": 171}, "S1": {"Vzz_1e21_V_per_m2": 2.78, "asymmetry": 0.85, "Vzz_axis": "towards a neighbouring Ni", "isotope": "33S", "quadrupole_coupling_size_MHz": 4.66, "highest_NQR_line_MHz": 2.6}, "S2": {"Vzz_1e21_V_per_m2": -1.53, "asymmetry": 0.42, "Vzz_axis": "along c", "isotope": "33S", "quadrupole_coupling_size_MHz": 2.57, "highest_NQR_line_MHz": 1.32}, "S3": {"Vzz_1e21_V_per_m2": -5.18, "asymmetry": 0.07, "Vzz_axis": "towards a neighbouring Hf", "isotope": "33S", "quadrupole_coupling_size_MHz": 8.69, "highest_NQR_line_MHz": 4.35}}}, "structure": {"cell": {"a": 8.2, "b": 3.778, "c": 8.794, "beta": 109.51}, "sites": [["Ba", "2e", 0.2146, 0.25, 0.2555], ["Ni", "2e", 0.0933, 0.25, 0.6073], ["Hf", "2e", 0.6933, 0.25, 0.1707], ["S", "2e", 0.1115, 0.25, 0.8662], ["S", "2e", 0.5369, 0.25, 0.8498], ["S", "2e", 0.791, 0.25, 0.4656]], "relaxed_in": "r²SCAN", "starting_structure": "a calculated one from the Alexandria database"}, "ground_state": {"method": "r²SCAN", "program": "our DFT code", "energy_above_hull_meV_per_atom": 81, "magnetic_order": "ferromagnetic", "kind_of_order_is_decided_in_this_method": false}, "notes_on_the_results": {"notes": ["By Löwdin's projections, S1's p orbital along the axis of Vzz holds 1.55 electrons, and the two across it 1.58 each on average; S2's p orbital along the axis of Vzz holds 1.62 electrons, and the two across it 1.57 each on average; S3's p orbital along the axis of Vzz holds 1.59 electrons, and the two across it 1.56 each on average. These counts move charge from anions to cations, so they compare only between sites with like neighbours, and to about 0.03 electron. In our tests an imbalance of under 0.2 electron followed the gradient poorly.", "At Ba, Ni and Hf, a coarser mesh of k-points may change the gradient by up to a quarter, or by 0.04 × 10²¹ V/m² where it is small.", "Where the asymmetry is near 1, Vzz's sign and axis say little.", "The remaining notes are on the crystal's structure and ground state.", "The magnetic order is undecided, since a rougher run with opposed spins, which are slight within the atomic spheres, ended near or below parallel spins and wasn't followed up. DFT often gives a metal weak moments that the real one lacks, so this one's may not be real."]}, "run_times": {"this_property": ["Our DFT code, r²SCAN single point with electric field gradients, 2 runs (12 atoms, spin-polarised): 93 s (350 k-points) and 4.1 min (756 k-points) on 16 vCPUs (Intel Xeon).", "Our DFT code, r²SCAN single point (12 atoms, 350 k-points, spin-polarised): 1.9 min on 16 vCPUs (Intel Xeon).", "Together these used 2.0 vCPU-hours."]}}